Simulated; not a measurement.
{"formula": "FeB", "space_group": "I4_1/amd", "property": "magnetocrystalline anisotropy and orbital moments", "method": {"name": "r²SCAN with spin–orbit coupling, in the projected form, by second variation, summed by tetrahedra, without the spins' canting", "program": "dft", "known_error": "On 20 ferromagnetic metals in our tests, given their measured structures and orders, it had the measured easy direction for 16 and the anisotropy constant within a factor of two for 10, but another order can reverse its sign. r²SCAN has no unique form for spins that can tilt. On 60 random magnets with small cells, in the DFT code but with smearing, older PAW data and coarser k-meshes, the spin–orbit part in its multicollinear form, which we trust less, differed from the projected form's by a median of 21%, and had the other sign for 6."}, "notes": ["The anisotropy field is 2K/M, the magnetic hardness is √(K/μ₀M²), and the bound on the energy product is for a coercivity as large as that field.", "The anisotropy is for 0 K, and includes the dipolar energy. We haven't tested the orbital moments against measurements.", "The remaining notes are on the crystal's structure and ground state.", "r²SCAN puts the magnetic metals Cr, Fe and Co too low in energy beside many of their compounds, so one that has been made can seem unstable, most of all where that element is among its competing phases.", "r²SCAN can give a metal moments that are too large, or that the real one lacks, and can choose the wrong order."], "structure": {"origin_choice": 2, "cell": {"a": 2.919, "c": 15.321}, "sites": [["Fe", "8e", 0, 0.25, 0.0736], ["B", "8e", 0, 0.25, 0.2173]], "relaxed_in": "r²SCAN", "starting_structure": "a calculated one from the Open Quantum Materials Database"}, "values": {"anisotropy_constant_MJ_per_m3": 0.29, "anisotropy_energy_meV_per_magnetic_atom": 0.03, "easy_axis": "c", "direction_is_clear_of_the_k_point_error": true, "anisotropy_field_T": 0.48, "magnetic_hardness_parameter": 0.4, "bound_on_the_energy_product_kJ_per_m3": 403, "spin_magnetisation_T": 1.53, "orbital_moments_μB": {"spins along c": {"Fe": 0.027, "B": -0.003}, "spins along a": {"Fe": 0.033, "B": -0.002}}}, "measured": ["Measured on FeB (Pnma): magnetic anisotropy constant 0.4 MJ/m³ (an effective constant for the orthorhombic crystal, at room temperature).", "Measured on FeB (Pnma): saturation moment per atom 0.56 μB (extrapolated to 0 K).", "Measured on FeB (FeB type, Pnma): saturation moment per atom 0.56 μB (bulk magnetic measurements).", "Measured on FeB (Pnma): saturation moment per atom 0.549 μB (powder, magnetometry)."], "ground_state": {"method": "r²SCAN", "program": "dft", "energy_above_hull_meV_per_atom": 8, "magnetic_order": "ferromagnetic"}, "notes_on_the_results": {"notes": ["Spin–orbit coupling is added to the collinear state by second variation. In r²SCAN the spin moments within atomic spheres are Fe 2.20, B −0.04 μB.", "The easy axis is c. Spins at right angles to it, along a, cost 0.0300 meV per magnetic atom more, so K = 0.295 MJ/m³, to within about 0.014 from the k-points and how they are summed.", "In meV per magnetic atom, the energy along a less that along c is made of +0.0306 from spin–orbit coupling in second variation with smearing, −0.0004 from removing the smearing and −0.0002 from the dipolar fields between the atoms (without a sample's shape). Half the change in each element's spin–orbit energy is Fe +0.0297, B +0.0002. That splits what two elements cause together equally between them, and would add up to the first part if second order were exact.", "Orbital moments are means over a site's atoms, projected on orthogonalised (Löwdin) atomic orbitals, in second variation, and positive where parallel to the atom's spin.", "The dipolar part is summed over the spin density of the run without spin–orbit coupling. It leaves out each atom's field on itself, taking an atom to be all the points that lie nearest to it. With touching spheres as the atoms, it would be −0.0006 meV per magnetic atom, in place of −0.0002.", "In its projected form, r²SCAN sees the spin density only along the direction that is being tested, so a tilt of the spins away from that direction has no exchange field. Symmetry lets the spins cant when they lie along some of these directions. The projected form leaves out the energy of that canting, which can exceed the whole anisotropy, and reverse its sign.", "The finest k-mesh has 5,400 points. The directions' energies are summed on it by tetrahedra, which have no smearing but converge more slowly with the k-mesh. The density, the spin and orbital moments and the elements' shares have a Gaussian smearing of 0.1 eV. The PAW data and the cutoff, of 561 eV, are the defaults of the DFT code.", "The remaining notes are on the crystal's structure and ground state.", "The crystal lies 8 meV per atom above another structure of this formula, one from the Materials Project in space group Cmcm."]}, "run_times": {"this_property": ["r²SCAN single point (8 atoms, 675 k-points, spin-polarised): 10 s on 4 vCPUs (Intel Xeon).", "NumPy and SciPy, dipolar sum over the spin density: 3 s on 4 vCPUs (Intel Xeon).", "r²SCAN single point with force-theorem magnetic anisotropy, continued from the converged state (8 atoms, 675 k-points, 5,400-point k-mesh for the non-self-consistent bands, spin-polarised): 1.8 min on 4 vCPUs (Intel Xeon).", "Together these used 8.1 vCPU-minutes."]}}